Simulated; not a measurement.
{"formula": "W2GaSi3", "space_group": "P4mm", "property": "optical response and colour of a metal", "method": {"name": "r²SCAN", "program": "dft", "known_error": "In our tests on 21 metals, its reflectance near 633 nm missed the measured one by 4 percentage points in the median, but by 19 to 28 in copper, TiN and AuAl₂, and in an earlier test by 38 in VN."}, "notes": ["The spectrum is that of independent particles, without local fields or spin–orbit coupling. The free electrons' damping isn't calculated, but taken as 0.1 eV. The transitions between bands are smeared by 0.1 eV, and their lifetimes, which would smooth peaks and dips, are left out.", "A reflectance is a flat surface's at normal incidence, and the colour is that of its mirror reflection in daylight. They and ε are means over polarisations. The film is free-standing and has that mean ε, and the sunlight is AM1.5G. The sphere is far smaller than the wavelength, and a value for a range is a mean over photon energy.", "The lowest plasmon is taken as the first energy at which ε₁ rises through zero with an ε₂ under 2, or under 5 if that zero is sharp. The strongest peak of energy loss can lie far higher. Over 8 eV ε₁ often grazes zero, so the plasmon can be many eV wide, and another zero could have counted. Its energy hasn't been tested against measurement."], "values": {"unscreened_plasma_energy_of_free_electrons_eV": 3.65, "least_unscreened_plasma_energy_over_polarisations_eV": 2.3, "polarisation_of_plasmon_and_onset": "across c", "lowest_plasmon_eV": 21.13, "interband_onset_eV": null, "reflectance_percent": {"450 nm": 47, "550 nm": 45, "633 nm": 40, "650 nm": 39}, "permittivity_at_633_nm": {"ε1": 17, "ε2": 7.9}, "interband_ε2": {"0.5 eV": 30, "0.75 eV": 15, "1 eV": 13, "1.25 eV": 9.8, "1.5 eV": 7.7, "2 eV": 7.7, "3 eV": 20, "5 eV": 22}, "colour_CIELAB": {"L*": 72, "a*": -4, "b*": -4, "C*": 5}, "sunlight_absorbed_by_an_opaque_piece_percent": 55, "daylight_through_a_10_nm_film_percent": 28, "width_of_hyperbolic_range_eV": 0.0, "absorption_of_a_small_sphere_in_water_um2_per_um3": {"400 to 700 nm": 5.5, "700 to 1350 nm": 5.7}, "mean_interband_ε2_from_800_to_2500_nm": 13}, "structure": {"cell": {"a": 3.217, "c": 8.035}, "sites": [["W", "1a", 0, 0, 0], ["W", "1b", 0.5, 0.5, 0.4825], ["Ga", "1a", 0, 0, 0.6633], ["Si", "1a", 0, 0, 0.3289], ["Si", "1b", 0.5, 0.5, 0.161], ["Si", "1b", 0.5, 0.5, 0.833]], "relaxed_in": "r²SCAN", "starting_structure": "a guess, made by putting other elements into another crystal's structure, and relaxing or resizing it with learned potentials"}, "ground_state": {"method": "r²SCAN", "program": "dft", "energy_above_hull_meV_per_atom": 64, "magnetic_order": "none"}, "notes_on_the_results": {"notes": ["The free electrons' plasma energy is 3.65 eV (4.2 across c and 2.3 along c). The plasmon is given for light polarised across c, where the crystal conducts best. That polarisation's ε₁ first rises through zero at 1.07 eV, but with an ε₂ of 9.7 that is too damped to count as a plasmon. The lowest zero that is sharp, or has little loss, is the plasmon at 21.13 eV.", "Up to 8 eV, the mean ε₂ of the transitions between bands has local peaks of 20 at 3.0 eV and 22 at 5.1 eV. For light polarised across c, the ε₂ of the transitions between bands is already over 1 at 0.3 eV, the lowest energy that is looked at, so no onset is given. A clear window, in which it stays under 1 just above the plasmon, is looked for only where the plasmon lies under 5 eV.", "At 633 nm, depending on the polarisation, it reflects 38% across c and 44% along c, a contrast of 6 points.", "Between 0.5 and 5 eV, a small sphere of it in water absorbs with its most prominent peak at 1.08 eV, where its cross-section for each volume is 8.1 μm² per μm³ and ε is 0.16 + 9.7i for the polarisation that absorbs most. By 5 eV that cross-section has risen further, to 21. The sphere's plasmon needs ε₁ near −3.5 and a small ε₂.", "From 0.55 eV to 1.07 eV, ε₁ is negative for one polarisation and positive for another, and that is the widest of several such stretches. But to count as hyperbolic it has to be larger in size than ε₂ in both, and no such range is 0.05 eV wide. Within that stretch it comes nearest at 0.85 eV, where ε is −8.9 + 14i across c and 14 + 22i along c."]}, "run_times": {"this_property": ["r²SCAN single point with independent-particle optics (6 atoms, 726 k-points, 363-point k-mesh for the optics, 64 bands, k·p interpolation between the k-points): 38 s on 4 vCPUs (AMD EPYC)."]}}